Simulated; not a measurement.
{"formula": "AlAs", "space_group": "F-43m", "property": "a dopant's or impurity's charge states, levels and formation energy", "of": {"defect": "Be on Al's site"}, "series": ["Guests on Al's site in AlAs (F-43m)", "Be on Al's site in different crystals"], "results": {"r²SCAN": {"method": {"name": "r²SCAN supercell at one k-point, searched from several starting structures in PBEsol, corrected for its size, and set against HSE06's band edges, with the energies of the states that are stable or nearly so from a larger supercell of 128 atoms", "program": "VASP 6.6.1 for the supercells and the alignment of the band edges, and our DFT code for the host's permittivities, gap in HSE06 and competing phases, with our own scripts for the search, the relaxations and the size correction", "known_error": "As it's run here, 23 levels of single acceptors were 0.20 eV from measured ones on average, or 48% of their mean depth, and mostly too deep. It gave no value for 1 more, which may be the harder ones. The tests of the method as it's run here weren't blind: the calculation, and our rules for which values count, were refined after results on those cases had been seen, though nothing was fitted to them. With earlier builds and no larger supercell, a blind test missed our pass mark on 15 acceptors, whose depths were 0.20 eV from measured ones on average (75% of the mean depth), and mostly too large. Formation energies were checked only for 8 interstitial 3d metals in Si, and were 0.43 eV (16%) from measured ones on average, and mostly too low.", "formation_energies": "They are VASP's, all shifted by under 0.01 eV, which is our DFT code's difference from it on single points at a charge of −1, each with its own elements. That is because VASP's PAW files here are lighter."}, "values": {"host_band_gap_in_HSE06_eV": 2.09, "stable_charges": [0, -1], "transition_levels": [{"charges": "0/-1", "rests_on": "a hydrogen-like model with r²SCAN's band mass", "above_valence_band_eV": 0.1, "below_conduction_band_eV": 1.99, "kind": "shallow acceptor"}], "formation_energy_with_fermi_level_at_valence_band_top_eV": {"0": 1.07, "-1": 1.16}, "formation_energy_with_fermi_level_in_mid_gap_eV": 0.12, "growth_for_these_energies": {"favours_the_defect": "most", "chemical_potentials_from_elements_at_0_K_eV": {"Be": -0.1, "Al": -0.95}, "in_equilibrium_with": ["solid Be₃As₂ from our own calculations", "solid BeAs₂ (structure by analogy)"]}}, "bader_charges": {"method": "Bader's partition of r²SCAN's density in our DFT code, on VASP's structures and spins, in units of e. They are usually much smaller than formal charges.", "by_the_cell's_charge": {"−1": {"guest": 1.58, "atom_that_it_replaces": 2.11, "nearest_neighbours": [{"element": "As", "count": 4, "mean_charge": -2.1, "in_the_perfect_crystal": -2.11}]}}}, "second_code": {"method": "Our DFT code repeated the stable states in r²SCAN as single points on VASP's structures and spins, with its own PAW files and its own energies of the elements. It then searched each for a lower electronic state, with the spin free and the atoms held. The structures, the band edges, any change in a larger supercell and any hydrogen-like estimate are taken from the first calculation, so those aren't checked.", "formation_energy_from_the_elements_in_mid_gap": {"VASP_eV": 0.96, "dft_eV": 0.96, "difference_as_percent": 0.4}, "search_by_charge": {"−1": "It found no state more than 0.05 eV lower."}}}, "HSE06": {"method": {"name": "HSE06 supercell at one k-point, with the atoms relaxed from where r²SCAN left them after a search in PBEsol, and corrected for its size, with r²SCAN's changes of energy in a larger supercell of 128 atoms", "program": "Our DFT code, after the semilocal runs in VASP 6.6.1, with our own scripts for the search, the relaxations and the size correction", "known_error": "As it's run here, 22 levels of single acceptors were 0.12 eV from measured ones on average, or 29% of their mean depth. It gave no value for 2 more, which may be the harder ones. The tests of the method as it's run here weren't blind: the calculation, and our rules for which values count, were refined after results on those cases had been seen, though nothing was fitted to them."}, "values": {"host_band_gap_eV": 2.09, "stable_charges": [0, -1], "transition_levels": [{"charges": "0/-1", "rests_on": "a hydrogen-like model with r²SCAN's band mass", "above_valence_band_eV": 0.1, "below_conduction_band_eV": 1.99, "kind": "shallow acceptor"}]}}, "DD-RSH-CAM": {"method": {"name": "DD-RSH-CAM supercell at one k-point, with the atoms relaxed from where r²SCAN left them after a search in PBEsol, and corrected for its size, with r²SCAN's changes of energy in a larger supercell of 128 atoms", "program": "Our DFT code, after the semilocal runs in VASP 6.6.1, with our own scripts for the search, the relaxations and the size correction", "known_error": "As it's run here, 20 levels of single acceptors were 0.53 eV from measured ones on average, or 122% of their mean depth, and mostly too deep. We count that as a miss. It gave no value for 4 more, which may be the harder ones. The tests of the method as it's run here weren't blind: the calculation, and our rules for which values count, were refined after results on those cases had been seen, though nothing was fitted to them."}, "values": {"host_band_gap_eV": 2.23, "stable_charges": [0, -1], "transition_levels": [{"charges": "0/-1", "rests_on": "a hydrogen-like model with r²SCAN's band mass", "above_valence_band_eV": 0.1, "below_conduction_band_eV": 2.14, "kind": "shallow acceptor"}]}}}, "agreement": "The functionals r²SCAN, HSE06 and DD-RSH-CAM agree that this defect can turn negative (an acceptor level), and that it is stable at a charge of 0 and −1. A level counts here however deep it is, and needn't dope the crystal. The one level that can be compared is (0/−1): r²SCAN, HSE06 and DD-RSH-CAM make it shallow by the same hydrogen-like model, and differ by 1% of the gap. These results aren't independent: the hybrids start from r²SCAN's structures and spins, or from each other's, and try no other charge, and r²SCAN takes HSE06's band edges.", "formation_energy_from_the_elements_in_mid_gap": {"about": "The guest comes from its element at 0 K, and any atom that it replaces returns to its own, so no compound limits their chemical potentials. The Fermi level is in the middle of HSE06's gap, and each method has its own lowest charge there. The elements have r²SCAN's structures and magnetic orders in each method, but for weak moments and moves worth under 0.05 eV, and any change that r²SCAN found in a larger supercell is added in each. Unless it's noted otherwise, the r²SCAN and rev-vdW-DF2 values are VASP's, shifted by our DFT code's difference from it on single points in r²SCAN. The HSE06 value comes from the same code and supercells as its levels, with no dispersion forces. The rev-vdW-DF2 value comes from single points in VASP on r²SCAN's structures and spins, at each charge within 0.5 eV of the lowest in r²SCAN. HSE06's and rev-vdW-DF2's formation energies haven't been checked against measurements.", "r²SCAN": {"program": "VASP, shifted towards our DFT code", "charge": -1, "energy_eV": 0.96}, "HSE06": {"program": "our DFT code", "charge": -1, "energy_eV": 0.94, "by_charge_with_fermi_level_at_valence_band_top_eV": {"−1": 1.98}}, "rev-vdW-DF2": {"program": "VASP, shifted towards our DFT code", "charge": -1, "energy_eV": 0.74}, "agreement": {"on_the_sign": "they agree", "spread_eV": 0.22, "spread_as_percent_of_the_mean_size": 25}}, "explaining_quantities": {"about": "These are for the first supercell, and the charges that came out stable, except those whose energy is only an estimate. Each functional relaxes from the last one's structure, and stops once it's predicted to gain under 8 meV more (16 in r²SCAN, after its first step), so distances may be a few hundredths of an Å off its own minimum, or still the last one's. One k-point can split bonds that should be equal, by as much as 6% for a soft centre in a narrow gap, and so a splitting of that size doesn't show a real distortion. A guest's move off its site may be false too. Orbitals are Kohn–Sham ones at the supercell's one k-point, which misses the band edges, and count from that functional's own valence-band top with no correction for the cell's charge, so they aren't transition levels. The nearest atoms needn't all be bonded.", "host_band_edges_on_r²SCAN's_structure_with_the_mean_potentials_aligned": {"r²SCAN": {"valence_band_top_eV": 0.0, "conduction_band_bottom_eV": 1.81}, "HSE06": {"valence_band_top_eV": -0.24, "conduction_band_bottom_eV": 1.85}}, "host_static_permittivity_in_r²SCAN_principal_values": [10.2, 10.2, 10.2], "r²SCAN": {"moments_and_shares": "within VASP's atomic spheres", "nearest_atoms_of_the_replaced_atom_Å": {"As": [2.46, 2.46, 2.46, 2.46]}, "by_charge": {"-1": {"nearest_atoms_Å": {"As": [2.31, 2.31, 2.32, 2.32]}, "guest_off_its_site_Å": 0.03, "largest_move_of_a_host_atom_Å": 0.16, "the_cell's_moment_μB": 0, "highest_filled_orbital": {"eV": 0.03, "percent_on_the_guest": 1}, "lowest_empty_orbital": {"eV": 2.41, "percent_on_the_guest": 1}}}}, "HSE06": {"moments_and_shares": "Hirshfeld's and Voronoi's, in our DFT code", "nearest_atoms_of_the_replaced_atom_Å": {"As": [2.46, 2.46, 2.46, 2.46]}, "by_charge": {"-1": {"nearest_atoms_Å": {"As": [2.31, 2.31, 2.31, 2.31]}, "guest_off_its_site_Å": 0.04, "largest_move_of_a_host_atom_Å": 0.17, "the_cell's_moment_μB": 0, "highest_filled_orbital": {"eV": -0.03, "percent_on_the_guest": 2}, "lowest_empty_orbital": {"eV": 2.71, "percent_on_the_guest": 1}}}}, "DD-RSH-CAM": {"moments_and_shares": "Hirshfeld's and Voronoi's, in our DFT code", "nearest_atoms_of_the_replaced_atom_Å": {"As": [2.46, 2.46, 2.46, 2.46]}, "by_charge": {"-1": {"nearest_atoms_Å": {"As": [2.31, 2.31, 2.31, 2.31]}, "guest_off_its_site_Å": 0.04, "largest_move_of_a_host_atom_Å": 0.17, "the_cell's_moment_μB": 0, "highest_filled_orbital": {"eV": -0.03, "percent_on_the_guest": 2}, "lowest_empty_orbital": {"eV": 2.85, "percent_on_the_guest": 1}}}}}, "structure": {"host": {"relaxed_in": "r²SCAN", "relaxed_by": "our DFT code", "cell": {"a": 5.679}, "sites": [["Al", "4a", 0, 0, 0], ["As", "4c", 0.25, 0.25, 0.25]], "starting_structure": "a measured one from the Crystallography Open Database"}, "defect_in_r²SCAN": {"supercell_vectors_Å": [[-8.518, 0.0, 8.518], [0.0, 8.518, 8.518], [-8.518, 8.518, 0.0]], "the_16_nearest_atoms_from_the_guest_by_charge_Å": {"-1": [["As", 1.34, -1.31, -1.35], ["As", -1.35, -1.31, 1.34], ["As", 1.32, 1.37, 1.32], ["As", -1.33, 1.36, -1.33], ["Al", 2.81, -2.78, -0.03], ["Al", -0.03, -2.78, 2.81], ["Al", 2.8, 0.06, 2.8], ["Al", 0.02, -2.78, -2.81], ["Al", -2.82, -2.78, 0.02], ["Al", -2.81, 0.05, -2.8], ["Al", 2.81, 0.0, -2.81], ["Al", -2.82, 0.0, 2.81], ["Al", 2.8, 2.83, 0.02], ["Al", 0.02, 2.83, 2.8], ["Al", -0.02, 2.83, -2.81], ["Al", -2.81, 2.83, -0.02]]}}}, "notes": {"on all the methods": ["Charges from +1 to −1 were calculated, in a supercell of 54 atoms whose images lie 12.0 Å apart. There, at one mean-value k-point, away from Γ, VASP relaxed twelve defect structures with PBEsol, and then, with r²SCAN, the best at each charge that the defect held. A relaxation stops, often at its first step in the second functional, once it is predicted to gain under 4 meV more in the first or 8 meV in the second (16 after its first step), and that gain is counted. One that runs out of steps may have up to 50 meV left. The size correction (after Kumagai and Oba) uses a static permittivity of 10.3. Of the structures in PBEsol, 4 began from random distortions, at a charge of −1. Where PBEsol left other forms near the best there, the lowest few were relaxed in r²SCAN too. That stage found no clearly lower state that is counted.", "Only the nearest neighbours are listed, so longer bonds may be left out.", "Every value leaves out spin–orbit coupling, which in r²SCAN narrows the host's gap by 0.09 eV (5%).", "The host was relaxed with its symmetry kept. On a coarser k-mesh that both codes took, VASP's gap with the supercell's PAW files differs from our DFT code's in HSE06 by +0.011 eV (+0.5%), and in DD-RSH-CAM by +0.055 eV (+2.5%). The conduction-band bottom is set by our DFT code's gap, so depths below it from VASP's cells would change by as much against VASP's own.", "DD-RSH-CAM's share of exact exchange comes from the electronic permittivity in r²SCAN, and wasn't made self-consistent. Fitted to the screening in the random-phase approximation on r²SCAN's bands, its inverse range is 1.19 Å⁻¹.", "The search can still miss a lower structure. In 91 settled defects of a random sample, twelve further random starting structures at each charge that they held lowered the least energy at some Fermi level by over 0.1 eV in 11, in r²SCAN's first supercell. The median of those falls was 0.4 eV (17% of the gap), and the largest 1.9 eV. Counting unstable charges too, 27 of 424 states fell by over 0.1 eV. This record's values include no such further random structures.", "To scale any error here, 0.1 eV is 4.8% of this crystal's gap in HSE06. The tests and other runs of ours that the methods' notes cite mostly used earlier builds of the programs."], "on r²SCAN": ["Aligned by the mean electrostatic potential, HSE06's valence-band top lies 0.24 eV below r²SCAN's, and its conduction-band bottom 0.05 eV above r²SCAN's, whose gap is 1.81 eV with the supercell's settings. Unless it is said below, a deep level stays put while those edges move, so its depth changes by that edge's shift.", "With r²SCAN, VASP also relaxed the states that are stable or nearly so in a larger supercell, of 128 atoms whose images lie 16.1 Å apart, and corrected them likewise. That changed their energies by −0.01 eV at −1. The results include those changes, while the structures are the first cell's. Any other charge takes the change of the nearest one that was repeated. Counting from the valence-band top, the first cell alone gave (0/−1) shallow, about 0.095 eV from the valence-band top by a hydrogen-like model.", "The level (0/−1) is shallow: no deeper state of its hole was found by a search that began in PBEsol, and a hydrogen-like model with a calculated band mass of 0.73 free-electron masses binds it by roughly 0.095 eV.", "At a charge of −1, it has 4 As at 2.32 Å, where Al had 4 As at 2.46 Å.", "With the Fermi level less than 0.93 eV below the conduction-band bottom its energy is below zero, so it would form until it had pushed the Fermi level back.", "The chemical potentials rest on energies at 0 K in r²SCAN, by our DFT code, of the elements, the host and any competing phases, each relaxed within its symmetry and searched for lower magnetic states in small cells. Those phases were picked from lists of known and predicted crystals by earlier calculations and learned potentials' estimates, so one may have been missed. Unmeasured cells that seem to be only the host with a little of the guest weren't counted.", "The potentials depend on a compound of which our lists have no measured structure. If it isn't really so stable, the defect would usually cost less."], "on HSE06": ["Our DFT code then relaxed the perfect cell and two of the defect's structures in HSE06, on the same lattice. The perfect cell's atoms hardly moved. The valence-band top is the perfect cell's highest level, moved by HSE06's step from its k-point to the true top, and the gap of 2.1 eV is HSE06's by our DFT code.", "At each structure's end our DFT code searched for a lower electronic state, with the net spin free. The atoms were held in that search, so it can miss a state that is lower only once they have moved. For the states that count it found none more than 0.03 eV lower.", "With r²SCAN, VASP also relaxed the states that are stable or nearly so in a larger supercell, of 128 atoms whose images lie 16.1 Å apart, and corrected them likewise. That changed their energies by −0.01 eV at −1. HSE06 wasn't run in that cell, and its energies at those charges are given the same changes. Any other charge takes the change of the nearest one that was repeated.", "As the Fermi level rises through the gap, the defect's charge goes from 0 to −1. (0/−1) is shallow: no deeper state of its hole was found, and a hydrogen-like model with a calculated band mass of 0.73 free-electron masses binds it by roughly 0.095 eV. No positive state was found to be stable in the gap.", "Counting from the valence-band top, the study from r²SCAN's energies, in the same gap, has (0/−1) shallow, about 0.095 eV from the valence-band top by a hydrogen-like model.", "At a charge of −1, it has 4 As at 2.31 Å, where Al had 4 As at 2.46 Å.", "In HSE06 some of the charge is in a band at a charge of 0, so that state is left out.", "The defect's own relaxation in HSE06 gained 0.00 eV at −1.", "These further numbers aren't settled. A state at a charge of 0 isn't counted, since some of the charge is in a band. If it is counted, then by HSE06's own states, at 0 and −1, (0/−1) lies 0.23 eV above the valence-band top. The energy of so spread a hole depends on the cell. At its one k-point, the perfect crystal's highest filled level lies 0.12 eV below the valence-band top, and the hole gains up to 0.11 eV by exchange with itself.", "A shallow level's depth isn't the hybrid's own, since the model takes the mass and permittivity that the study in r²SCAN used."], "on DD-RSH-CAM": ["Our DFT code then relaxed the perfect cell and two of the defect's structures in DD-RSH-CAM, on the same lattice. The perfect cell's atoms hardly moved. The valence-band top is the perfect cell's highest level, moved by DD-RSH-CAM's step from its k-point to the true top, and the gap of 2.2 eV is DD-RSH-CAM's by our DFT code. DD-RSH-CAM's share of exact exchange falls from 100% at short range to 12% at long range, which is the inverse of the crystal's electronic permittivity, and is half way between at 0.4 Å.", "At each structure's end our DFT code searched for a lower electronic state, with the net spin free. The atoms were held in that search, so it can miss a state that is lower only once they have moved. For the states that count it found none more than 0.03 eV lower.", "With r²SCAN, VASP also relaxed the states that are stable or nearly so in a larger supercell, of 128 atoms whose images lie 16.1 Å apart, and corrected them likewise. That changed their energies by −0.01 eV at −1. DD-RSH-CAM wasn't run in that cell, and its energies at those charges are given the same changes. Any other charge takes the change of the nearest one that was repeated.", "As the Fermi level rises through the gap, the defect's charge goes from 0 to −1. (0/−1) is shallow: no deeper state of its hole was found, and a hydrogen-like model with a calculated band mass of 0.73 free-electron masses binds it by roughly 0.095 eV. No positive state was found to be stable in the gap.", "Counting from the valence-band top, the study from r²SCAN's energies, in HSE06's gap of 2.1 eV, has (0/−1) shallow, about 0.095 eV from the valence-band top by a hydrogen-like model.", "At a charge of −1, it has 4 As at 2.31 Å, where Al had 4 As at 2.46 Å.", "In DD-RSH-CAM some of the charge is in a band at a charge of 0, so that state is left out.", "The defect's own relaxation in DD-RSH-CAM gained 0.00 eV at −1.", "These further numbers aren't settled. A state at a charge of 0 isn't counted, since some of the charge is in a band. If it is counted, then by DD-RSH-CAM's own states, at 0 and −1, (0/−1) lies 0.34 eV above the valence-band top. The energy of so spread a hole depends on the cell. At its one k-point, the perfect crystal's highest filled level lies 0.12 eV below the valence-band top, and the hole gains up to 0.21 eV by exchange with itself.", "A shallow level's depth isn't the hybrid's own, since the model takes the mass and permittivity that the study in r²SCAN used."]}, "run_times": ["HSE06 single point, with a search for lower states, in our DFT code (54 atoms): 133 s on 8 vCPUs (AMD EPYC).", "HSE06 relaxation, with a search for lower states, in our DFT code, 3 runs (54 atoms): 56 to 203 s each on 8 vCPUs (AMD EPYC).", "HSE06 band edges of the host in our DFT code (2 atoms): 4 s on 16 vCPUs (AMD EPYC).", "DD-RSH-CAM single point, with a search for lower states, in our DFT code (54 atoms): 137 s on 8 vCPUs (AMD EPYC).", "DD-RSH-CAM relaxation, with a search for lower states, in our DFT code, 3 runs (54 atoms): 70 to 253 s each on 8 vCPUs (AMD EPYC, Intel Xeon).", "DD-RSH-CAM band edges of the host in our DFT code (2 atoms): 8 s on 16 vCPUs (AMD EPYC).", "HSE06 single point of a reference in our DFT code, 2 runs (1 to 2 atoms): 11 to 12 s each on 8 vCPUs (AMD EPYC).", "r²SCAN single point, with a search for lower states, in our DFT code, 2 runs (54 atoms): 31 to 114 s each on 8 vCPUs (AMD EPYC, Intel Xeon).", "r²SCAN single point of a reference in our DFT code, 2 runs (1 to 2 atoms): 2 to 4 s each on 8 vCPUs (AMD EPYC)."]}